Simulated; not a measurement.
{"material": "amorphous SiO₂/largely crystalline HfO₂ with an oxide layer of 50% Dy and 50% Zr, at 10.9×10¹⁴ cations/cm²", "family": "thinner and thicker dipole layers between amorphous silica and largely crystalline hafnia", "design": {"dopant": "Dy", "codopant": "Zr", "share": 50, "cations": 12}, "added_cations_1e14_per_cm2": {"Dy": 5.44, "Zr": 5.44}, "method": "Learned potentials made this structure. NEP89 quenched the two films, and PET-MAD relaxed them, and then, with every mass set to 25 u, melted the middle of the stack at 5000 K, held it at 3200 K for 4.5 ps, cooled it to 1400 K in 9 ps and then to 100 K, and relaxed it. r²SCAN in our DFT code at 500 eV (PAW, Γ point, dipole correction) then relaxed it for up to 12 steps, towards 0.12 eV/Å. Atoms tagged 0 stayed where the potentials put them, and those tagged 2 moved as one body. The undoped stacks' and crystalline oxides' values were calculated beforehand in our DFT code, with the same PAW files. A threshold shift is the vacuum step of a blank, which is the same stack with a layer of HfO₂, less this stack's. The learned potential is poor for open 4f shells, so it melted Y in place of Dy, and only the DFT relaxation tells the two apart. There Dy is trivalent, with its 4f electrons held in the core, so their levels are left out of the gap. The blank's layer has as many cations as this one. What HSE06 adds to the blank is taken from a blank with eight. No cell was tested for whether bonds still join the silica to the hafnia.", "check_against_measurements": "At this dose the method failed its check. With La, Al and Y, mean shifts from the blank were 0.37 V off, where predicting no shift gives 0.29, though the three came out in the measured order. From the stack with no layer, which wasn't the check's zero, they were 0.20 V off. The measured values were interpolated or scaled from other doses, and the other elements and quantities are unchecked at this one. Measured with Dy alone, in other stacks: about −0.25 V from a 1 nm cap, of which an unknown share reached the interface (Van Elshocht et al., Journal of Vacuum Science and Technology B 27, 209, 2009). No measured shift was compared for Zr.", "limits": "There is no silicon channel, gate metal or fixed charge, and the layer was put at the interface by hand. The potentials have no explicit long-range electrostatics. PET-MAD's energies favour large dipoles more than r²SCAN's do, so it probably exaggerates differences between layers. The slab's free faces can set its gap. The melt's height is fixed by an assumed volume for each oxide, which the added thickness mostly repeats.", "note": "This is one small glass. Its step scatters from glass to glass by 0.6 to 1.2 V, depending on the layer, so only the mean of many is a prediction. A state's shares are as our DFT code divides it among the atoms, and another division would give other shares.", "caution": "Some of these results are doubtful; see the notes after them.", "zero_of_the_shifts": "The blank only adds HfO₂ to HfO₂, which should shift nothing, yet its vacuum step lies 0.41 ± 0.05 V from that of the stack with no layer, for an unknown cause. So the zero of these shifts is unsure by about that much, and those from the blank were mostly more negative than the measured ones. This layer's mean shift is negative from the blank and positive from the stack with no layer, so the calculation doesn't show which way it moves a threshold.", "threshold_shift_of_all_cells_V": {"mean": -0.297, "standard_error": 0.068, "cells": 128, "mean_from_the_stack_with_no_layer": 0.113}, "r2SCAN": {"vacuum_step_hafnia_less_silica_eV": -1.631, "slab_gap_eV": 3.874, "highest_filled_state_shares": {"O": 0.95, "Si": 0.0, "Hf": 0.03, "Dy": 0.01, "Zr": 0.01}, "lowest_empty_state_shares": {"O": 0.42, "Si": 0.0, "Hf": 0.51, "Dy": 0.01, "Zr": 0.06}, "threshold_shift_V": -0.456, "largest_force_left_eV_per_angstrom": 0.578, "dopants": {"Dy": {"effective_coordination_number": 5.63, "oxygen_bond_angstrom": 2.3, "share_of_its_oxygens_on_Si": 0.55, "share_of_its_oxygens_on_Hf": 0.41}, "Zr": {"effective_coordination_number": 4.91, "oxygen_bond_angstrom": 2.078, "share_of_its_oxygens_on_Si": 0.34, "share_of_its_oxygens_on_Hf": 0.48}}, "Si_O_Si_bridges": 38, "oxygens_on_one_Si": 20, "O_O_bonds": 0}, "structure_from_the_learned_potentials": {"cell_angstrom": [10.5, 10.5, 30.0], "elements": "O O Si O Si O O O O O Si Si O O O O O O O Si O O Si O O O O O Si O O O O Si O Si O Si O O Si O O O Si O O O Si O Si Si Si Si Si O O O O O O O O O Si Si Si Si O Si O Si O O O Hf O O O O O O O Hf Hf O O O O O Hf Hf O O O O O O Hf Hf O O Hf O Hf O O Hf Hf O Hf Hf O O Hf O Hf O O Hf O O O O O O Hf O Hf O O Hf O O O Hf O Hf Hf O O Hf Hf O O O Dy O O O O O Dy Dy Zr O O O Dy O O Dy O Zr O O O Zr O Zr O Dy Zr Zr O O O", "tags": "111011001000011111000100110010101011101010011011010000000011000001111111212212121112222111212211112111111221122112221222212122221122111211222112111111111111111111111111111111111", "positions_angstrom": [[0.433, 7.016, 14.805], [10.26, 4.242, 9.316], [1.214, 0.644, 9.096], [2.556, 7.418, 8.582], [1.795, 1.736, 11.818], [9.304, 1.668, 15.059], [2.048, 0.667, 7.755], [3.734, 3.728, 5.822], [10.269, 1.24, 8.736], [0.396, 8.59, 7.538], [4.088, 7.032, 8.232], [5.14, 9.681, 6.703], [4.251, 5.845, 7.145], [0.649, 5.611, 11.707], [3.904, 6.911, 13.662], [8.624, 3.329, 13.288], [0.285, 7.408, 9.968], [9.811, 7.752, 12.475], [7.866, 5.01, 7.433], [4.957, 4.532, 6.506], [5.914, 10.472, 7.905], [8.159, 10.484, 9.295], [1.022, 4.642, 8.396], [4.654, 8.32, 7.442], [3.151, 1.433, 12.659], [6.367, 8.909, 10.076], [7.579, 8.41, 7.734], [7.849, 2.363, 8.172], [9.688, 7.866, 14.134], [9.134, 9.117, 5.661], [0.241, 3.857, 14.905], [1.551, 3.405, 7.484], [7.27, 4.277, 9.804], [1.189, 8.236, 8.886], [4.327, 8.713, 11.728], [0.523, 7.233, 11.557], [2.796, 4.56, 14.433], [7.139, 3.821, 8.252], [1.514, 3.345, 11.802], [9.204, 5.132, 5.29], [1.968, 4.743, 11.164], [6.347, 9.361, 5.628], [3.873, 10.435, 6.03], [2.179, 4.937, 9.562], [3.253, 8.2, 12.874], [7.524, 7.031, 5.546], [2.969, 6.88, 16.497], [1.968, 1.446, 10.255], [2.306, 0.413, 6.172], [1.326, 9.633, 9.672], [7.704, 5.474, 5.884], [7.001, 9.549, 8.728], [0.225, 5.644, 5.677], [2.143, 3.384, 5.942], [7.676, 8.526, 6.108], [5.615, 3.677, 7.723], [6.231, 4.824, 5.478], [2.024, 1.841, 5.438], [4.822, 6.878, 9.685], [8.798, 1.987, 10.789], [0.423, 7.21, 5.221], [0.58, 5.734, 7.271], [1.295, 9.807, 5.506], [1.266, 4.502, 5.113], [0.193, 8.676, 5.946], [3.869, 5.262, 13.439], [0.642, 8.692, 18.565], [8.748, 1.484, 9.227], [1.908, 7.86, 12.08], [9.225, 3.316, 14.822], [6.785, 1.53, 16.42], [5.488, 7.807, 10.865], [9.153, 6.955, 23.052], [3.767, 0.787, 21.23], [7.403, 9.708, 24.826], [5.656, 8.419, 24.446], [7.546, 8.368, 21.16], [2.157, 4.435, 22.863], [3.871, 5.805, 21.266], [3.907, 2.025, 24.885], [0.148, 5.172, 17.255], [1.917, 9.708, 18.749], [8.972, 6.424, 19.389], [9.159, 3.177, 24.451], [0.404, 0.591, 23.352], [5.661, 4.427, 22.866], [0.409, 2.025, 24.88], [0.892, 8.277, 21.121], [0.584, 0.594, 21.194], [7.57, 1.245, 18.878], [9.154, 8.42, 24.445], [9.365, 7.755, 20.867], [3.9, 9.71, 24.82], [7.404, 7.268, 24.873], [6.872, 3.357, 20.202], [1.258, 7.212, 18.842], [4.274, 3.289, 20.46], [5.838, 9.041, 14.153], [7.405, 5.836, 23.346], [5.835, 1.541, 20.454], [7.597, 0.845, 21.28], [4.032, 5.266, 18.613], [5.617, 8.541, 20.853], [1.686, 4.473, 19.848], [2.382, 2.9, 20.932], [3.902, 7.27, 24.872], [3.905, 4.465, 24.818], [2.246, 9.88, 20.743], [8.864, 4.606, 20.472], [0.4, 9.711, 24.817], [3.903, 5.838, 23.346], [4.825, 6.883, 17.508], [7.319, 5.655, 21.269], [7.409, 2.023, 24.887], [3.905, 0.591, 23.358], [0.406, 4.466, 24.814], [2.025, 6.57, 20.57], [5.659, 9.678, 22.868], [2.156, 6.958, 23.048], [5.659, 3.174, 24.453], [2.158, 1.706, 23.064], [8.073, 3.928, 15.86], [5.654, 6.952, 23.056], [3.492, 8.306, 20.784], [2.152, 9.681, 22.862], [9.157, 4.43, 22.863], [2.158, 3.177, 24.448], [5.658, 1.702, 23.071], [9.335, 0.956, 20.015], [0.345, 8.806, 16.974], [9.156, 1.706, 23.067], [7.406, 0.589, 23.359], [0.085, 5.876, 21.259], [6.614, 5.066, 18.347], [6.208, 6.655, 16.143], [2.154, 8.422, 24.442], [8.084, 9.652, 17.048], [5.556, 5.094, 20.243], [0.404, 5.84, 23.341], [7.409, 4.464, 24.821], [9.149, 9.681, 22.866], [6.992, 3.022, 17.882], [0.485, 3.331, 18.358], [0.405, 7.27, 24.868], [9.576, 9.472, 14.453], [5.201, 1.878, 18.526], [2.624, 9.232, 16.304], [3.086, 9.322, 14.018], [4.74, 8.986, 17.204], [9.801, 9.27, 19.401], [5.392, 4.878, 13.79], [2.086, 3.463, 16.876], [8.976, 4.187, 10.991], [8.835, 1.052, 12.906], [3.754, 3.354, 18.073], [5.606, 7.143, 19.436], [8.888, 3.899, 18.464], [5.725, 10.079, 19.661], [6.038, 2.928, 14.807], [10.071, 2.855, 20.364], [1.352, 0.513, 15.867], [8.385, 5.872, 17.297], [3.362, 5.145, 11.891], [6.387, 10.425, 17.574], [6.484, 1.241, 13.28], [0.573, 1.203, 12.732], [5.191, 3.622, 16.704], [1.442, 5.563, 15.824], [2.157, 2.129, 19.157], [6.327, 7.163, 14.106], [4.247, 1.388, 15.007], [2.027, 2.212, 14.745], [9.826, 0.056, 16.319], [4.785, 0.232, 13.519], [6.302, 7.038, 12.015], [10.12, 1.402, 18.06], [8.317, 7.085, 14.54]]}, "structure_after_r2SCAN": {"cell_angstrom": [10.5, 10.5, 30.0], "elements": "O O Si O Si O O O O O Si Si O O O O O O O Si O O Si O O O O O Si O O O O Si O Si O Si O O Si O O O Si O O O Si O Si Si Si Si Si O O O O O O O O O Si Si Si Si O Si O Si O O O Hf O O O O O O O Hf Hf O O O O O Hf Hf O O O O O O Hf Hf O O Hf O Hf O O Hf Hf O Hf Hf O O Hf O Hf O O Hf O O O O O O Hf O Hf O O Hf O O O Hf O Hf Hf O O Hf Hf O O O Dy O O O O O Dy Dy Zr O O O Dy O O Dy O Zr O O O Zr O Zr O Dy Zr Zr O O O", "tags": "111011001000011111000100110010101011101010011011010000000011000001111111212212121112222111212211112111111221122112221222212122221122111211222112111111111111111111111111111111111", "positions_angstrom": [[0.543, 7.287, 14.556], [10.261, 4.266, 9.302], [1.052, 0.626, 8.966], [2.556, 7.418, 8.582], [1.921, 1.701, 11.57], [9.32, 1.855, 14.78], [2.048, 0.667, 7.755], [3.734, 3.728, 5.822], [10.107, 1.031, 8.405], [0.396, 8.59, 7.538], [4.088, 7.032, 8.232], [5.14, 9.681, 6.703], [4.251, 5.845, 7.145], [0.793, 5.519, 11.694], [3.968, 7.1, 13.611], [8.473, 3.445, 13.059], [0.334, 7.35, 9.946], [9.686, 7.577, 12.317], [7.866, 5.01, 7.433], [4.957, 4.532, 6.506], [5.914, 10.472, 7.905], [8.068, 10.508, 9.429], [1.022, 4.642, 8.396], [4.654, 8.32, 7.442], [3.32, 0.946, 11.782], [6.342, 8.874, 10.024], [7.579, 8.41, 7.734], [7.849, 2.363, 8.172], [9.702, 8.012, 13.947], [9.134, 9.117, 5.661], [0.165, 4.105, 14.557], [1.551, 3.405, 7.484], [7.21, 4.273, 9.797], [1.189, 8.236, 8.886], [4.284, 8.656, 11.539], [0.534, 7.139, 11.533], [2.82, 4.796, 14.248], [7.139, 3.821, 8.252], [2.17, 3.313, 11.852], [9.204, 5.132, 5.29], [2.166, 4.757, 11.123], [6.347, 9.361, 5.628], [3.873, 10.435, 6.03], [2.229, 4.9, 9.516], [3.243, 8.302, 12.754], [7.524, 7.031, 5.546], [2.919, 7.135, 16.236], [1.455, 1.716, 10.05], [2.306, 0.413, 6.172], [1.294, 9.663, 9.66], [7.704, 5.474, 5.884], [7.001, 9.549, 8.728], [0.225, 5.644, 5.677], [2.143, 3.384, 5.942], [7.676, 8.526, 6.108], [5.615, 3.677, 7.723], [6.231, 4.824, 5.478], [2.024, 1.841, 5.438], [4.862, 6.79, 9.627], [8.966, 2.036, 10.669], [0.423, 7.21, 5.221], [0.58, 5.734, 7.271], [1.295, 9.807, 5.506], [1.266, 4.502, 5.113], [0.193, 8.676, 5.946], [3.949, 5.478, 13.315], [0.589, 8.875, 18.198], [8.744, 1.453, 9.159], [1.826, 7.912, 12.11], [9.18, 3.494, 14.538], [6.695, 1.686, 16.01], [5.486, 7.756, 10.778], [9.097, 7.2, 22.64], [3.696, 1.052, 20.827], [7.347, 9.953, 24.413], [5.6, 8.664, 24.033], [7.512, 8.621, 20.766], [2.101, 4.68, 22.45], [3.816, 6.03, 20.865], [3.851, 2.27, 24.472], [0.095, 5.374, 16.922], [1.875, 9.884, 18.347], [8.894, 6.631, 18.974], [9.103, 3.421, 24.038], [0.349, 0.836, 22.939], [5.605, 4.672, 22.453], [0.353, 2.27, 24.467], [0.841, 8.514, 20.693], [0.552, 0.841, 20.789], [7.529, 1.49, 18.48], [9.098, 8.665, 24.032], [9.304, 7.945, 20.448], [3.844, 9.954, 24.408], [7.348, 7.512, 24.46], [6.862, 3.581, 19.906], [1.193, 7.39, 18.452], [4.242, 3.506, 20.038], [5.888, 9.179, 13.824], [7.349, 6.081, 22.933], [5.789, 1.778, 20.055], [7.548, 1.069, 20.877], [3.98, 5.484, 18.235], [5.584, 8.758, 20.488], [1.641, 4.665, 19.464], [2.353, 3.074, 20.543], [3.846, 7.514, 24.459], [3.849, 4.71, 24.405], [2.199, 10.094, 20.333], [8.737, 4.786, 20.058], [0.344, 9.955, 24.404], [3.847, 6.083, 22.933], [4.758, 7.136, 17.209], [7.268, 5.927, 20.872], [7.353, 2.268, 24.474], [3.85, 0.836, 22.945], [0.351, 4.711, 24.401], [1.965, 6.769, 20.176], [5.603, 9.923, 22.455], [2.1, 7.203, 22.635], [5.603, 3.418, 24.04], [2.102, 1.95, 22.651], [8.029, 4.078, 15.58], [5.599, 7.196, 22.643], [3.454, 8.544, 20.384], [2.096, 9.926, 22.45], [9.101, 4.675, 22.45], [2.102, 3.422, 24.036], [5.602, 1.947, 22.658], [9.28, 1.17, 19.652], [0.29, 9.003, 16.609], [9.1, 1.951, 22.654], [7.35, 0.833, 22.946], [0.036, 6.11, 20.855], [6.56, 5.202, 18.02], [6.188, 6.856, 15.928], [2.098, 8.666, 24.029], [8.066, 9.874, 16.692], [5.509, 5.294, 19.873], [0.348, 6.085, 22.928], [7.354, 4.709, 24.408], [9.093, 9.926, 22.453], [6.973, 3.221, 17.442], [0.448, 3.571, 18.013], [0.349, 7.515, 24.455], [9.59, 9.649, 14.06], [5.165, 2.073, 18.133], [2.575, 9.438, 15.999], [3.14, 9.504, 13.813], [4.699, 9.23, 16.854], [9.748, 9.48, 19.006], [5.459, 5.057, 13.622], [2.027, 3.683, 16.534], [8.931, 4.249, 10.924], [8.852, 1.075, 12.718], [3.744, 3.567, 17.676], [5.57, 7.352, 19.085], [8.841, 4.096, 18.084], [5.692, 10.299, 19.301], [6.041, 3.028, 14.359], [9.996, 3.071, 19.992], [1.354, 0.752, 15.593], [8.33, 6.091, 16.898], [3.484, 5.439, 11.757], [6.361, 10.616, 17.224], [6.571, 1.291, 12.916], [0.742, 1.396, 12.642], [5.143, 3.785, 16.293], [1.457, 5.803, 15.574], [2.112, 2.324, 18.78], [6.409, 7.342, 13.941], [4.162, 1.779, 14.282], [1.929, 2.516, 14.454], [9.842, 0.289, 16.059], [4.808, 0.346, 13.045], [6.358, 7.031, 11.902], [10.076, 1.602, 17.709], [8.399, 7.253, 14.61]]}, "notes_on_the_results": {"known_limit": "Where our DFT code holds a lanthanide's 4f shell in the core, it uses pslibrary's PAW files with an added f projector. That projector was set by agreement with VASP, so a repeat in VASP isn't wholly independent. "}, "run_times": ["melt and quench of 2 cells with the learned potential PET-MAD, 64 runs (177 atoms): 2,281 to 5,021 s each on 4 vCPUs (AMD EPYC, Intel Xeon).", "r²SCAN relaxation in our DFT code, 128 runs (177 atoms): 111 to 1,542 s each on 16 vCPUs (AMD EPYC, Intel Xeon).", "HSE06 single point in our DFT code, 4 runs (177 atoms): 526 to 774 s each on 16 vCPUs (AMD EPYC)."]}